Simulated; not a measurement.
{"formula": "NpH3CPO5", "space_group": "P-1", "property": "infrared spectrum", "method": {"name": "r²SCAN+rVV10, from the harmonic vibrations at Γ and the Born charges, with those charges from Berry phases, and with the electronic permittivity in HSE06", "program": "dft", "known_error": "In our tests of r²SCAN on 200 measured infrared and Raman lines of 41 crystals, half of the frequencies were within 1.6% and nine in ten within 7%, soft ones worst, but no intensity was compared with a measurement; none of those tests was on a magnet."}, "notes": ["In our tests HSE06's electronic permittivity was 5% below the measured one in MnO, and 7 to 25% below PBEsol+U's in four oxides.", "By symmetry, the optical modes are 33Ag, seen in Raman spectra alone; and 30Au, seen in infrared spectra alone.", "Only a few kinds of bond are examined in naming a mode's motion, so it may also stretch others.", "The lines are at their harmonic, transverse frequencies, and a negative one is imaginary. Stability away from Γ wasn't calculated. Intensities are areas, averaged over directions and for a mole of the formula as it's written. A relative one has the largest as 100, and is null where symmetry forbids the line. Only the main shares of the kinetic energy are given.", "Harmonic stretches of bonds to H lie several per cent above the real ones.", "The values leave out spin–orbit coupling.", "The remaining notes are on the crystal's structure and ground state.", "A partly filled 5f shell has several states in r²SCAN, and a calculation can end in one that is up to 0.1 eV per atom above the lowest, with another gap and another ranking of the magnetic orders.", "The ground state's moments on neptunium are the spins alone, without the orbital moments that spin–orbit coupling brings. The real moments on neptunium, and their order, may be quite different, or they may vanish.", "r²SCAN puts the filled 5f levels of neptunium too high and the empty ones too low, so the real gap may be much wider than r²SCAN's, as it was by 1.5 to 2 eV in our tests of three dioxides.", "With spin–orbit coupling a gap in r²SCAN+rVV10 is usually too narrow, so it needn't be nearer the real one than the gap without.", "r²SCAN+rVV10 can choose the wrong magnetic order, or give one to a crystal that really has none."], "caution": "Some of these results are doubtful; see the notes after them.", "structure": {"cell": {"a": 6.244, "b": 6.67, "c": 7.059, "alpha": 90.68, "beta": 100.65, "gamma": 97.5}, "sites": [["Np", "2i", 0.0222, 0.3541, 0.253], ["H", "2i", 0.4081, 0.0831, 0.6895], ["H", "2i", 0.4194, 0.1219, 0.9415], ["H", "2i", 0.4529, 0.3334, 0.7942], ["C", "2i", 0.3677, 0.1806, 0.7993], ["P", "2i", 0.0806, 0.1905, 0.7594], ["O", "2i", 0.014, 0.3168, 0.5809], ["O", "2i", 0.026, 0.32, 0.923], ["O", "2i", 0.0511, 0.0197, 0.2592], ["O", "2i", 0.2642, 0.7013, 0.7983], ["O", "2i", 0.308, 0.4112, 0.3048]], "relaxed_in": "r²SCAN+rVV10", "starting_structure": "a measured one from the Crystallography Open Database"}, "values": {"infrared_active_lines": 30, "strongest_line_cm-1": 1083, "its_intensity_km_per_mol": 1780, "total_intensity_km_per_mol": 5903, "highest_polar_longitudinal_frequency_cm-1": 3143, "lines": [{"frequency_cm-1": -5, "symmetry": "Au", "relative_intensity": 0, "raman_active": false, "kinetic_energy": "O 58%, C 29%"}, {"frequency_cm-1": 60, "symmetry": "Ag", "relative_intensity": null, "raman_active": true, "kinetic_energy": "Np 44%, O 22%, C 22%"}, {"frequency_cm-1": 68, "symmetry": "Ag", "relative_intensity": null, "raman_active": true, "kinetic_energy": "Np 48%, O 21%, C 19%"}, {"frequency_cm-1": 80, "symmetry": "Ag", "relative_intensity": null, "raman_active": true, "kinetic_energy": "Np 73%, O 18%"}, {"frequency_cm-1": 91, "symmetry": "Ag", "relative_intensity": null, "raman_active": true, "kinetic_energy": "Np 58%, O 31%"}, {"frequency_cm-1": 120, "symmetry": "Ag", "relative_intensity": null, "raman_active": true, "kinetic_energy": "O 45%, P 25%, C 15%"}, {"frequency_cm-1": 126, "symmetry": "Au", "relative_intensity": 0, "raman_active": false, "kinetic_energy": "O 54%, C 21%"}, {"frequency_cm-1": 131, "symmetry": "Ag", "relative_intensity": null, "raman_active": true, "kinetic_energy": "O 71%"}, {"frequency_cm-1": 148, "symmetry": "Ag", "relative_intensity": null, "raman_active": true, "kinetic_energy": "O 83%", "motion": "turns PO₃ groups"}, {"frequency_cm-1": 153, "symmetry": "Au", "relative_intensity": 0, "raman_active": false, "kinetic_energy": "O 40%, C 19%, P 17%"}, {"frequency_cm-1": 158, "symmetry": "Au", "relative_intensity": 2, "raman_active": false, "kinetic_energy": "O 55%, C 16%"}, {"frequency_cm-1": 183, "symmetry": "Ag", "relative_intensity": null, "raman_active": true, "kinetic_energy": "O 86%"}, {"frequency_cm-1": 185, "symmetry": "Au", "relative_intensity": 0, "raman_active": false, "kinetic_energy": "O 51%, H 27%, C 15%"}, {"frequency_cm-1": 189, "symmetry": "Ag", "relative_intensity": null, "raman_active": true, "kinetic_energy": "O 44%, C 26%, H 23%"}, {"frequency_cm-1": 191, "symmetry": "Au", "relative_intensity": 0, "raman_active": false, "kinetic_energy": "H 63%, O 30%", "motion": "turns CH₃ groups"}, {"frequency_cm-1": 192, "symmetry": "Au", "relative_intensity": 6, "raman_active": false, "kinetic_energy": "O 68%, H 15%"}, {"frequency_cm-1": 224, "symmetry": "Ag", "relative_intensity": null, "raman_active": true, "kinetic_energy": "H 82%", "motion": "turns CH₃ groups"}, {"frequency_cm-1": 241, "symmetry": "Au", "relative_intensity": 17, "raman_active": false, "kinetic_energy": "O 84%", "motion": "turns PO₃ groups"}, {"frequency_cm-1": 249, "symmetry": "Au", "relative_intensity": 16, "raman_active": false, "kinetic_energy": "O 74%", "motion": "shifts PO₃ groups"}, {"frequency_cm-1": 265, "symmetry": "Ag", "relative_intensity": null, "raman_active": true, "kinetic_energy": "O 79%"}, {"frequency_cm-1": 272, "symmetry": "Ag", "relative_intensity": null, "raman_active": true, "kinetic_energy": "O 74%, P 18%", "motion": "shifts PO₃ groups"}, {"frequency_cm-1": 282, "symmetry": "Au", "relative_intensity": 8, "raman_active": false, "kinetic_energy": "O 85%"}, {"frequency_cm-1": 284, "symmetry": "Ag", "relative_intensity": null, "raman_active": true, "kinetic_energy": "O 83%"}, {"frequency_cm-1": 286, "symmetry": "Au", "relative_intensity": 7, "raman_active": false, "kinetic_energy": "O 87%"}, {"frequency_cm-1": 287, "symmetry": "Ag", "relative_intensity": null, "raman_active": true, "kinetic_energy": "O 77%"}, {"frequency_cm-1": 298, "symmetry": "Ag", "relative_intensity": null, "raman_active": true, "kinetic_energy": "O 75%"}, {"frequency_cm-1": 311, "symmetry": "Au", "relative_intensity": 0, "raman_active": false, "kinetic_energy": "O 78%", "motion": "turns PO₃ groups"}, {"frequency_cm-1": 336, "symmetry": "Ag", "relative_intensity": null, "raman_active": true, "kinetic_energy": "O 63%, H 17%"}, {"frequency_cm-1": 339, "symmetry": "Au", "relative_intensity": 0, "raman_active": false, "kinetic_energy": "O 61%, H 18%"}, {"frequency_cm-1": 437, "symmetry": "Au", "relative_intensity": 2, "raman_active": false, "kinetic_energy": "O 65%, P 27%", "motion": "bends PO₃ groups"}, {"frequency_cm-1": 480, "symmetry": "Ag", "relative_intensity": null, "raman_active": true, "kinetic_energy": "O 70%, P 21%", "motion": "bends PO₃ groups"}, {"frequency_cm-1": 505, "symmetry": "Au", "relative_intensity": 8, "raman_active": false, "kinetic_energy": "O 59%, C 21%", "motion": "bends PO₃ groups"}, {"frequency_cm-1": 505, "symmetry": "Ag", "relative_intensity": null, "raman_active": true, "kinetic_energy": "O 58%, C 21%, P 16%", "motion": "bends PO₃ groups"}, {"frequency_cm-1": 551, "symmetry": "Ag", "relative_intensity": null, "raman_active": true, "kinetic_energy": "O 74%, P 19%", "motion": "bends PO₃ groups"}, {"frequency_cm-1": 564, "symmetry": "Au", "relative_intensity": 8, "raman_active": false, "kinetic_energy": "O 71%, P 23%", "motion": "bends PO₃ groups"}, {"frequency_cm-1": 791, "symmetry": "Au", "relative_intensity": 5, "raman_active": false, "kinetic_energy": "C 40%, P 31%, O 17%", "motion": "stretches C–P"}, {"frequency_cm-1": 792, "symmetry": "Ag", "relative_intensity": null, "raman_active": true, "kinetic_energy": "C 40%, P 31%, O 16%", "motion": "stretches C–P"}, {"frequency_cm-1": 873, "symmetry": "Au", "relative_intensity": 3, "raman_active": false, "kinetic_energy": "O 91%", "motion": "stretches Np–O"}, {"frequency_cm-1": 884, "symmetry": "Ag", "relative_intensity": null, "raman_active": true, "kinetic_energy": "O 99%", "motion": "stretches Np–O"}, {"frequency_cm-1": 884, "symmetry": "Au", "relative_intensity": 0, "raman_active": false, "kinetic_energy": "H 65%, C 22%", "motion": "turns CH₃ groups"}, {"frequency_cm-1": 891, "symmetry": "Ag", "relative_intensity": null, "raman_active": true, "kinetic_energy": "H 65%, C 23%", "motion": "turns CH₃ groups"}, {"frequency_cm-1": 898, "symmetry": "Ag", "relative_intensity": null, "raman_active": true, "kinetic_energy": "H 67%, C 22%", "motion": "turns CH₃ groups"}, {"frequency_cm-1": 900, "symmetry": "Au", "relative_intensity": 2, "raman_active": false, "kinetic_energy": "H 63%, C 21%", "motion": "turns CH₃ groups"}, {"frequency_cm-1": 959, "symmetry": "Au", "relative_intensity": 86, "raman_active": false, "kinetic_energy": "O 53%, P 41%", "motion": "stretches P–O antisymmetrically"}, {"frequency_cm-1": 966, "symmetry": "Au", "relative_intensity": 35, "raman_active": false, "kinetic_energy": "O 86%", "motion": "stretches Np–O"}, {"frequency_cm-1": 967, "symmetry": "Ag", "relative_intensity": null, "raman_active": true, "kinetic_energy": "O 87%", "motion": "stretches Np–O"}, {"frequency_cm-1": 987, "symmetry": "Ag", "relative_intensity": null, "raman_active": true, "kinetic_energy": "O 55%, P 40%", "motion": "stretches P–O antisymmetrically"}, {"frequency_cm-1": 1011, "symmetry": "Au", "relative_intensity": 13, "raman_active": false, "kinetic_energy": "O 80%, P 18%", "motion": "stretches P–O symmetrically"}, {"frequency_cm-1": 1036, "symmetry": "Ag", "relative_intensity": null, "raman_active": true, "kinetic_energy": "O 79%, P 19%", "motion": "stretches P–O symmetrically"}, {"frequency_cm-1": 1052, "symmetry": "Ag", "relative_intensity": null, "raman_active": true, "kinetic_energy": "O 57%, P 41%", "motion": "stretches P–O antisymmetrically"}, {"frequency_cm-1": 1083, "symmetry": "Au", "relative_intensity": 100, "raman_active": false, "kinetic_energy": "O 59%, P 40%", "motion": "stretches P–O antisymmetrically"}, {"frequency_cm-1": 1321, "symmetry": "Ag", "relative_intensity": null, "raman_active": true, "kinetic_energy": "H 79%, C 20%", "motion": "bends CH₃ groups"}, {"frequency_cm-1": 1330, "symmetry": "Au", "relative_intensity": 5, "raman_active": false, "kinetic_energy": "H 79%, C 20%", "motion": "bends CH₃ groups"}, {"frequency_cm-1": 1427, "symmetry": "Au", "relative_intensity": 0, "raman_active": false, "kinetic_energy": "H 96%", "motion": "bends CH₃ groups"}, {"frequency_cm-1": 1432, "symmetry": "Ag", "relative_intensity": null, "raman_active": true, "kinetic_energy": "H 97%", "motion": "bends CH₃ groups"}, {"frequency_cm-1": 1434, "symmetry": "Au", "relative_intensity": 0, "raman_active": false, "kinetic_energy": "H 96%", "motion": "bends CH₃ groups"}, {"frequency_cm-1": 1435, "symmetry": "Ag", "relative_intensity": null, "raman_active": true, "kinetic_energy": "H 96%", "motion": "bends CH₃ groups"}, {"frequency_cm-1": 3041, "symmetry": "Ag", "relative_intensity": null, "raman_active": true, "kinetic_energy": "H 97%", "motion": "stretches C–H symmetrically"}, {"frequency_cm-1": 3042, "symmetry": "Au", "relative_intensity": 2, "raman_active": false, "kinetic_energy": "H 97%", "motion": "stretches C–H symmetrically"}, {"frequency_cm-1": 3134, "symmetry": "Au", "relative_intensity": 0, "raman_active": false, "kinetic_energy": "H 91%", "motion": "stretches C–H antisymmetrically"}, {"frequency_cm-1": 3135, "symmetry": "Ag", "relative_intensity": null, "raman_active": true, "kinetic_energy": "H 91%", "motion": "stretches C–H antisymmetrically"}, {"frequency_cm-1": 3142, "symmetry": "Au", "relative_intensity": 0, "raman_active": false, "kinetic_energy": "H 91%", "motion": "stretches C–H antisymmetrically"}, {"frequency_cm-1": 3144, "symmetry": "Ag", "relative_intensity": null, "raman_active": true, "kinetic_energy": "H 91%", "motion": "stretches C–H antisymmetrically"}]}, "ground_state": {"method": "r²SCAN+rVV10", "program": "dft", "energy_above_hull_meV_per_atom": 210, "magnetic_order": "antiferromagnetic"}, "notes_on_the_results": {"notes": ["The second strongest line, at 959 cm⁻¹, is 86% as strong as the strongest, so a small error could make them change places.", "The Born charges, as means over directions and each element's atoms, are 4.82 for Np, 0.12 for H, −0.55 for C, 3.73 for P and −1.67 for O. A line's dipole needn't follow from the mean Born charges, since their principal values run from 2.57 to 4.89 for P and from −4.08 to −0.47 for O.", "The lowest vibration at Γ, at 5i cm⁻¹, is too near zero to tell whether the crystal would distort."]}, "run_times": {"this_property": ["r²SCAN+rVV10 finite-difference Γ-point phonons with their ground state, 2 runs (22 atoms, spin-polarised): 75 min (80 k-points) and 5.8 h (336 k-points) on 16 vCPUs.", "r²SCAN+rVV10 single point with Berry-phase polarisation, 67 runs (22 atoms, 6×6×6 k-mesh, spin-polarised): 2.2 to 7.4 min each on 16 vCPUs, summing to 4.9 h.", "HSE06 single point (22 atoms, 36 k-points, spin-polarised): 8.9 min on 16 vCPUs (Intel Xeon).", "HSE06 DFPT permittivity and Born charges with their ground state (22 atoms, 36 k-points, spin-polarised): 27 min on 32 vCPUs (Intel Xeon).", "Together these used 207 vCPU-hours."]}}